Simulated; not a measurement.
{"formula": "MgCoRhGe", "space_group": "F-43m", "property": "magnetic moments under pressure", "method": {"name": "r²SCAN, from cells of slightly less and more volume with the shape and atoms relaxed, at 0 K", "program": "dft", "known_error": "In our tests of r²SCAN on three strongly magnetic metals, the net moment's fall with pressure was within 12% of the measured one in two of them, but three times too small in YFe₂, and in 29 crystals whose d ln m/d ln V was 1 or more, another meta-GGA found no magnetic order in half, and typically differed by a factor of two in the rest."}, "notes": ["The remaining notes are on the crystal's structure and ground state.", "r²SCAN puts the magnetic metals Cr, Fe and Co too low in energy beside many of their compounds, so one that has been made can seem unstable, most of all where that element is among its competing phases.", "r²SCAN can give a metal moments that are too large, or that the real one lacks, and can choose the wrong order."], "caution": "The crystal's structure or ground state is in some doubt; see the notes after the results.", "structure": {"cell": {"a": 5.966}, "sites": [["Mg", "4a", 0, 0, 0], ["Co", "4c", 0.25, 0.25, 0.25], ["Rh", "4d", 0.75, 0.75, 0.75], ["Ge", "4b", 0.5, 0.5, 0.5]], "relaxed_in": "r²SCAN", "starting_structure": "a calculated one from the Open Quantum Materials Database"}, "values": {"log_moment_slope_with_log_volume": 2.06, "hydrostatic_bulk_modulus_GPa": 148}, "ground_state": {"method": "r²SCAN", "program": "dft", "energy_above_hull_meV_per_atom": 126, "magnetic_order": "antiferromagnetic"}, "notes_on_the_results": {"notes": ["With 2% less and more volume (steps of 0.02 in ln V), and the shape and atoms relaxed, in the same magnetic order, the pressure changes by +3.10 and −2.82 GPa, which is a bulk modulus of 148 GPa.", "The integral of the spin density's size, which is 0.41 μB per atom, changes by −4.23% when squeezed and by +4.01% when stretched, so d ln m/d ln V is 2.06.", "The remaining notes are on the crystal's structure and ground state.", "In its magnetic order, a distortion strains the crystal by up to 1.4%, which is averaged out in the structure that is given."]}, "run_times": {"this_property": ["r²SCAN relaxation in a fixed cell, 5 runs (16 atoms, 432 k-points, spin-polarised, 1 step): 31 to 62 s each on 16 vCPUs (Intel Xeon), summing to 3.8 min."]}}